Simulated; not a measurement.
{"formula": "PbMgF4", "space_group": "Cmc2_1", "property": "refractive index and optical absorption", "method": {"name": "r²SCAN with spin–orbit coupling, by independent particles, with the shift that would give HSE06's gap without the coupling, and without excitons, local fields or phonons", "program": "dft", "known_error": "In our tests it missed 15 measured gaps of compounds of Tl, Pb or Bi by 0.4 eV on average, mostly too low, and eight refractive indices were 4% too high."}, "notes": ["Each transition is smeared by 0.1 eV, which limits how well an onset is placed.", "In our tests on five halides of Tl or Pb, HSE06's gap with the coupling was 0.4 to 1.0 eV narrower than the measured one.", "The remaining notes are on the crystal's structure and ground state.", "Without spin–orbit coupling, the gap in r²SCAN of a halide of Tl or Pb is typically about 10% too narrow.", "With spin–orbit coupling a gap in r²SCAN is usually too narrow, so it needn't be nearer the real one than the gap without."], "values": {"refractive_index_at_long_wavelengths": 1.68, "electronic_permittivity": 2.81, "refractive_index_at_589_nm": 1.7, "refractive_index_at_589_nm_by_polarisation": {"along a": 1.71, "along b": 1.68, "along c": 1.72}, "birefringence_at_long_wavelengths": 0.032, "birefringence_at_589_nm": 0.034, "abbe_number": 40, "onset_of_direct_absorption_at_1_per_μm_eV": 6.01, "onset_above_band_gap_eV": 0.11, "onset_of_direct_absorption_at_10_per_μm_eV": 6.15, "direct_absorption_at_589_nm_per_μm": 0, "efficiency_of_an_ideal_solar_cell_0.5_μm_thick_by_direct_absorption_percent": 0.0}, "structure": {"cell": {"a": 4.011, "b": 14.451, "c": 5.6}, "sites": [["Pb", "4a", 0, 0.1583, 0], ["Mg", "4a", 0, 0.4146, 0.0378], ["F", "4a", 0, 0.0907, 0.5432], ["F", "4a", 0, 0.2981, 0.2381], ["F", "4a", 0, 0.3296, 0.7625], ["F", "4a", 0, 0.4711, 0.3589]], "relaxed_in": "r²SCAN", "starting_structure": "a calculated one, made by putting other elements into a structure from the Materials Project or the Crystallography Open Database and relaxing it with the learned potential PET-OMat"}, "ground_state": {"method": "r²SCAN", "program": "dft", "energy_above_hull_meV_per_atom": 11, "magnetic_order": "none"}, "notes_on_the_results": {"notes": ["Every transition is moved up by 0.95 eV, which without the coupling would make the least direct gap 6.47 eV, as in HSE06. The coupling narrows r²SCAN's least direct gap by 0.46 eV, to 5.06 eV, which the shift makes 6.01 eV. It narrows r²SCAN's band gap by 0.46 eV, and the same change turns the 6.36 eV in HSE06 into 5.89 eV.", "Some polarisation reaches 1 per μm at 6.01 eV, and at 6.11 eV all of them do, a spread of 0.10 eV. By axis, it is first reached at 6.11 eV along a, 6.04 eV along b and 6.01 eV along c.", "Up to 13 eV, the mean ε₂, smoothed by 0.1 eV, has peaks of 4.8 at 6.6 eV, 5.1 at 8.4 eV and 3.5 at 9.8 eV.", "Without the coupling, by the same functional and shift, absorption would reach 1 per μm at 6.47 eV, which is 0.11 eV above its band gap of 6.36 eV; the spread between polarisations would be 0.44 eV; the index at 589 nm would be 1.68; the Abbe number would be 46.1; a film's efficiency would be 0.0%."]}, "run_times": {"this_property": ["r²SCAN single point, 2 runs (12 atoms): 7 s (60 k-points) and 14 s (216 k-points) on 4 vCPUs (AMD EPYC).", "HSE06 single point with band energies (12 atoms, 36 k-points, bands at 6 k-points): 26 s on 16 vCPUs (Intel Xeon).", "r²SCAN+SOC single point with band energies (12 atoms, 60 k-points, with a search for the band edges over many further k-points): 9 s on 16 vCPUs (Intel Xeon).", "r²SCAN+SOC single point with independent-particle optics (12 atoms, 135 k-points, 8,640-point k-mesh for the optics, 182 bands): 28 min on 16 vCPUs (Intel Xeon).", "r²SCAN single point with independent-particle optics (12 atoms, 135 k-points, 8,640-point k-mesh for the optics, 91 bands): 2.2 min on 16 vCPUs (AMD EPYC).", "r²SCAN single point with independent-particle optics (12 atoms, 135 k-points, 91 bands, k·p interpolation between the k-points): 36 s on 4 vCPUs (AMD EPYC).", "Together these used 8.3 vCPU-hours."]}}